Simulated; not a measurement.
{"formula": "Ac2(CN2)S2", "space_group": "C2/m", "property": "spin–orbit splittings at the band edges", "method": {"name": "r²SCAN with spin–orbit coupling", "program": "dft", "known_error": "In our tests on 11 semiconductors with no atom heavier than tellurium, r²SCAN's split-off energies were typically 5% under the measured ones (in Carrier and Wei, arXiv:cond-mat/0403409), while its gaps are usually too narrow, and its spin splittings have had only one test against measurement (Sakano et al., arXiv:1205.3005)."}, "notes": ["The bands, and so the gap, were made self-consistent with spin–orbit coupling, with no atom moved.", "The crystal has an inversion, which with time reversal keeps every level twofold, so no band's spins are split.", "Coordinates of k are in the reciprocal axes of the conventional cell.", "The remaining notes are on the crystal's structure and ground state.", "The gap in r²SCAN is typically 20 to 30% too narrow, by our tests."], "structure": {"cell": {"a": 9.623, "b": 4.473, "c": 7.314, "beta": 97.7}, "sites": [["Ac", "4i", 0.3204, 0, 0.2505], ["C", "2a", 0, 0, 0], ["N", "4i", 0.1158, 0, 0.9464], ["S", "4i", 0.3675, 0, 0.6627]], "relaxed_in": "r²SCAN", "starting_structure": "a calculated one from the Alexandria database"}, "values": {"r²SCAN_gap_without_the_coupling_eV": 3.46, "r²SCAN_gap_with_the_coupling_eV": 3.45, "valence_top_at": "near k = (0, 0.34, 0.5)", "conduction_bottom_at": "near k = (0.83, 0.24, 0.24)", "valence_spin_splitting_meV": 0, "valence_spin_splitting_coefficient_α_eV_Å": 0, "conduction_spin_splitting_meV": 0, "conduction_spin_splitting_coefficient_α_eV_Å": 0}, "ground_state": {"method": "r²SCAN", "program": "dft", "energy_above_hull_meV_per_atom": 0, "magnetic_order": "none"}, "notes_on_the_results": {"notes": ["Without the coupling, neither edge is a threefold level that lies clear of the other bands, so no split-off energy is given."]}, "run_times": {"this_property": ["r²SCAN+SOC single point with band energies (7 atoms, 64 k-points, with a search for the band edges over many further k-points): 48 s on 16 vCPUs (AMD EPYC)."]}}